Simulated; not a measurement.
{"formula": "LaCuSe2", "space_group": "P2_1/c", "property": "point defect", "of": {"defect": "Mg on Cu's site"}, "method": {"name": "r²SCAN supercell at one k-point, searched from several starting structures in PBEsol, corrected for its size, and set against HSE06's band edges", "program": "VASP 6.6.1, with our DFT code for the band edges and the permittivity, and pydefect 0.10.1 for the correction"}, "notes": ["Charges from +1 to −1 were calculated, in a supercell of 48 atoms whose images lie 10.2 Å apart. There, at one mean-value k-point, away from Γ, VASP relaxed ten defect structures with PBEsol, and then, with r²SCAN, the best at each charge that the defect held. A relaxation stops, often at its first step in the second functional, once it is predicted to gain under 4 meV more in the first or 8 meV in the second, and that gain is counted. One that runs out of steps may have up to 50 meV left. The size correction (after Kumagai and Oba) uses a static permittivity of 17 to 21 by axis.", "Only the nearest neighbours are listed, so longer bonds may be left out.", "The remaining notes are on the crystal's structure and ground state.", "r²SCAN puts Cu's and Ag's filled d levels too high, so such a compound's gap is typically 0.6 to 1.1 eV too narrow, and can close."], "caution": "Some of these results are doubtful; see the notes after them.", "values": {"host_band_gap_eV": 1.72, "stable_charges": [1, 0], "further_charges_may_be_stable": true, "transition_levels": [{"charges": "+1/0", "above_valence_band_eV": 1.71, "below_conduction_band_eV": 0.02, "kind": "shallow donor"}], "formation_energy_with_fermi_level_at_valence_band_top_eV": {"+1": 0.22, "0": 1.93}, "formation_energy_with_fermi_level_in_mid_gap_eV": 1.08, "growth_for_these_energies": {"favours_the_defect": "most", "chemical_potentials_from_elements_at_0_K_eV": {"Mg": -2.33, "Cu": 0.0}, "in_equilibrium_with": ["elemental Cu", "solid La₂Se₃ (structure by analogy)", "solid MgSe from the Materials Project"]}}, "structure": {"cell": {"a": 6.853, "b": 7.596, "c": 7.24, "beta": 97.26}, "sites": [["La", "4e", 0.191, 0.0503, 0.2999], ["Cu", "4e", 0.4314, 0.6571, 0.452], ["Se", "4e", 0.0901, 0.7249, 0.4985], ["Se", "4e", 0.4088, 0.1144, 0.7229]], "relaxed_in": "r²SCAN", "starting_structure": "a measured one from the Crystallography Open Database"}, "ground_state": {"method": "r²SCAN", "program": "our DFT code", "energy_above_hull_meV_per_atom": 0, "magnetic_order": "none"}, "notes_on_the_results": {"notes": ["Aligned by the mean electrostatic potential, HSE06's valence-band top lies 0.42 eV below r²SCAN's, and its conduction-band bottom 0.09 eV above r²SCAN's, whose gap is 1.21 eV with the supercell's settings. Unless it is said below, a deep level stays put while those edges move, so its depth changes by that edge's shift.", "The level (+1/0) is shallow: no deeper state of its electron was found by a search that began in PBEsol, and a hydrogen-like model with a calculated band mass of 0.43 free-electron masses binds it by roughly 0.016 eV.", "At a charge of +1, it has 4 Se at 2.48 to 2.64 Å and 1 Cu at 2.89 Å, where Cu had 4 Se at 2.46 to 2.64 Å and 1 Cu at 2.63 Å, and lies 0.3 Å off the site.", "Much of the conduction-band bottom lies on La, whose 4f levels r²SCAN misplaces, so the defect's levels are less sure than usual. At a charge of −1 the extra electrons spread widely from each of the search's usual starting structures that settled in PBEsol, whose conduction band lies too low. So four distorted starting structures were relaxed again at a k-point where that band lies 0.21 eV higher. None gave a settled structure with those electrons localised in the gap. A DX centre isn't ruled out."], "on_the_method": {"known_error": "Twenty donors' levels were 0.15 eV from measured ones on average, but the seven deeper than 0.1 eV were 0.4 off and the worst 1.4; formation energies were 0.5 eV off for Schottky and Frenkel pairs, nearly all in halides, and a like calculation of neutral oxygen vacancies was 0.8 eV off."}}, "run_times": {"this_property": ["Our DFT code, r²SCAN single point (16 atoms, 36 k-points): 19 s on 4 vCPUs (AMD EPYC).", "Our DFT code, HSE06 single point with band energies (16 atoms, 40 k-points, bands at 1 k-point): 4.7 min on 16 vCPUs (AMD EPYC).", "Our DFT code, r²SCAN single point with band energies (16 atoms, 60 k-points, bands at 4 k-points): 26 s on 4 vCPUs (AMD EPYC).", "Our DFT code, r²SCAN DFPT Γ-point phonons, permittivity and Born charges with their ground state (16 atoms, 60 k-points, further k-points of its own for the field's response): 4.2 min on 16 vCPUs (AMD EPYC).", "pydefect, finite-size charge corrections, 9 runs: 2 to 4 s each on 4 vCPUs (AMD EPYC), summing to 31 s.", "Its runs, timed or not, include those on the perfect crystal, and any on an element, but not those behind its hull of competing phases."]}}